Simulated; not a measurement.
{"formula": "Ni3VTe2Se2", "space_group": "Cmm2", "property": "magnetic ground state among collinear orders", "method": {"name": "r²SCAN", "program": "dft", "known_error": "On metals of V to Ni other than oxides and halides in our tests, it told rightly whether a magnet has a net moment or is an antiferromagnet in 82 of 96, made strong magnets' net moments 14% too large on average, and gave moments to 13 of 22 that have no magnetic order. Its competing phases and elements may have used any of our builds. Put on one zero, their energies agreed within 0.13 meV per atom in nine of ten, but about one magnetic run in fifty ended in another state."}, "notes": ["The moments are spins alone, and a site's is that within a sphere whose radius is about 0.4 of its atom's shortest bond.", "A label such as Ni1 counts that element's sites, in the structure's order.", "The values with spin–orbit coupling rest on a further run, with no atom moved and the spins started along c. All the others leave it out.", "Moments that are too large can reverse the polarisation's sign, as they do in iron.", "In our tests r²SCAN made most magnetic metals' net moments too large, a few by over half. A weak moment can be several times too large, and even a large one may not be real.", "Without a U, r²SCAN can turn an insulating sulfide or selenide with moments into a metal, as r²SCAN did GaV₄S₈ in our tests, though most such metals had no gap in HSE06 either."], "caution": "Some of these results are doubtful; see the notes after them.", "structure": {"cell": {"a": 7.87, "b": 7.894, "c": 5.569}, "sites": [["Ni", "2a", 0, 0, 0], ["Ni", "4c", 0.25, 0.25, 0.4735], ["V", "2a", 0, 0, 0.4885], ["Te", "4e", 0, 0.2641, 0.7519], ["Se", "4d", 0.2425, 0, 0.2449]], "relaxed_in": "r²SCAN", "starting_structure": "a calculated one from the Open Quantum Materials Database"}, "values": {"magnetic_order": "ferromagnetic", "kind_of_order_is_decided_in_this_method": true, "net_moment_μB_per_formula_unit": 2.63, "magnetisation_T": 0.18, "site_moments_μB": {"Ni1": 0.54, "Ni2": 0.55, "V": 0.49, "Te": 0.04, "Se": 0.04}, "spin_polarisation_at_fermi_level_percent": -26, "with_spin_orbit": {"sizes_of_spin_moments_μB": {"Ni": 0.51, "V": 0.49}, "net_spin_moment_μB_per_formula_unit": 2.46}, "without_it_on_the_same_k_points": {"sizes_of_spin_moments_μB": {"Ni": 0.51, "V": 0.49}, "net_spin_moment_μB_per_formula_unit": 2.48}, "list_of_orders": [{"order": "parallel spins", "energy_meV_per_magnetic_atom": 0}, {"order": "spins opposed in none of the Ni2–Ni2 pairs at 3.94 Å, 1/3 at 5.57 Å and 1/3 of the V–V pairs at 5.57 Å (0.5 μB on only 2/3 of the Ni and 0.2 μB on V)", "energy_meV_per_magnetic_atom": 7.3}, {"order": "spins opposed in all of the Ni1–V pairs at 2.72 Å, all of the Ni1–Ni2 pairs at 3.84 Å, none of the Ni2–Ni2 pairs at 3.94 Å, 1/3 at 5.57 Å and 1/3 of the V–V pairs at 5.57 Å (0.2 to 0.5 μB on Ni and 0.3 μB on V)", "energy_meV_per_magnetic_atom": 7.5}]}, "ground_state": {"method": "r²SCAN", "program": "dft", "energy_above_hull_meV_per_atom": 74}, "notes_on_the_results": {"notes": ["By their coarse meshes of k-points, the list's energies can be several meV off.", "The polarisation is averaged over about 0.1 eV, and is negative since it favours the minority spin.", "This is the lowest state found from 18 collinear starts. The list's distances and energies, per Ni or V atom, are from rougher runs with fewer k-points, on the structure relaxed from parallel spins. With the two compared states relaxed and with the full k-points, the best other state (spins opposed in none of the Ni2–Ni2 pairs at 3.94 Å and 1/3 at 5.57 Å) lies 5.2 meV per Ni or V atom higher. The list leaves out further states, from +14.2 up.", "The best other state has relaxed into a structure that differs from the ground state's by a strain of up to 1.9% and shifts of up to 0.03 Å. A start with parallel spins that is relaxed from there reaches no clearly lower form."]}}